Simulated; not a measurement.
{"formula": "CaY2Ag2Al7", "space_group": "R-3m", "property": "plasma frequency and Fermi velocity", "method": {"name": "r²SCAN", "program": "The DFT code and BoltzTraP2 26.3.1", "known_error": "In our tests on 28 metals, its plasma frequencies missed the measured ones by 13% in the median and were mostly too high, most of all in the magnets Fe and FeSn, at 1.7 and 2.6 times the measured."}, "notes": ["BoltzTraP2 interpolated the bands from 266 irreducible k-points. The sums over the Fermi surface are at 300 K, without spin–orbit coupling. The plasma frequency is Drude's, unscreened. All electrons are taken to have one mean free path λ, which isn't calculated. Correlations that make electrons heavier are left out."], "structure": {"cell": {"a": 5.566, "c": 26.355}, "sites": [["Ca", "3a", 0, 0, 0], ["Y", "6c", 0, 0, 0.1429], ["Ag", "6c", 0, 0, 0.3356], ["Al", "3b", 0, 0, 0.5], ["Al", "18h", 0.1628, 0.8372, 0.2498]], "relaxed_in": "r²SCAN", "starting_structure": "a calculated one from the Open Quantum Materials Database"}, "values": {"plasma_frequency_eV": 3.99, "rms_fermi_velocity_1e5_m_per_s": 5.49, "resistivity_times_mean_free_path_1e-16_ohm_m2": 18.3, "lowest_plasma_frequency_eV": 3.4, "highest_plasma_frequency_eV": 4.26, "resistivity_times_mean_free_path_along_best_axis_1e-16_ohm_m2": 15.5, "resistivity_times_mean_free_path_along_worst_axis_1e-16_ohm_m2": 28.8}, "ground_state": {"method": "r²SCAN", "program": "dft", "energy_above_hull_meV_per_atom": 0, "magnetic_order": "none"}, "notes_on_the_results": {"notes": ["The plasma frequency is 4.26 eV in the ab plane and 3.40 along c, with a root mean square of 3.99. On their own k-mesh, these sums have 0.40 states per eV and atom at the Fermi level.", "The resistivity times λ is 15.5 × 10⁻¹⁶ Ω m² in the ab plane and 28.8 along c, with a harmonic mean of 18.3."]}, "run_times": {"this_property": ["r²SCAN single point with band energies (12 atoms, 196 k-points, bands at 42 k-points): 19 s on 4 vCPUs (AMD EPYC).", "r²SCAN single point with band energies, 4 runs (12 atoms, 196 k-points): from 8 s (bands at 98 k-points) to 17 s (bands at 320 k-points) on 16 vCPUs (AMD EPYC), summing to 55 s.", "BoltzTraP2, band interpolation and Boltzmann transport, 3 runs (12 atoms, 5 bands): from 4 s (42 irreducible k-points) to 8 s (266 irreducible k-points) on 4 vCPUs (Intel Xeon), summing to 16 s.", "Together these used 17 vCPU-minutes."]}}